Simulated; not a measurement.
{"material": "amorphous C₄₈B₄₂H₁₀ at 1.727 g/cm³", "nominal_atomic_percent": {"B": 42.0, "C": 48.0, "H": 10.0}, "how_its_cells_were_made": "Learned potentials (NEPs) cooled 6 melts of about 110 atoms (starting temperature 3200 to 3500 K) at 7 to 30 K/ps, at the stated density. Of several coolings of each, the amorphous one of lowest energy was annealed by the learned potential PET-MAD. The amorphous ones were 6 from NEP89. VASP, in r²SCAN+rVV10 without spin, then relaxed each glass's atoms at 0 K. Springs hindered gas molecules from forming while it was hot. The density is an input. So fast a quench leaves far more dangling bonds than a real film has, and the composition may really crystallise or unmix.", "cell": "Number 3 of 6. One cell's values scatter about the glass's.", "atoms_in_the_cell": {"B": 45, "C": 52, "H": 11}, "structure": {"method": "A learned potential's quench, last relaxed in r²SCAN+rVV10 by our DFT code.", "cubic_cell_side_angstrom": 10.256, "positions_angstrom": {"B": [[8.24, 1.82, 7.43], [6.71, 4.65, 8.88], [3.73, 0.12, 5.77], [0.55, 4.85, 5.17], [4.36, 8.09, 3.15], [6.94, 4.51, 3.33], [9.63, 5.7, 2.9], [9.86, 9.44, 7.25], [5.07, 9.51, 1.29], [6.95, 5.82, 5.84], [5.28, 3.01, 7.32], [5.88, 1.02, 6.3], [4.35, 5.02, 5.36], [7.67, 3.23, 4.11], [5.35, 0.72, 8.75], [7.57, 5.88, 2.4], [8.37, 1.27, 1.04], [7.81, 9.88, 6.22], [2.74, 3.29, 6.41], [6.8, 5.96, 4.02], [4.86, 0.57, 3.62], [8.8, 2.98, 9.54], [1.89, 7.47, 7.12], [0.91, 1.22, 7.13], [0.5, 6.74, 9.4], [2.78, 0.15, 2.44], [1.23, 4.93, 7.66], [7.68, 7.5, 1.85], [2.48, 5.79, 0.61], [8.97, 10.03, 1.89], [5.28, 5.02, 3.76], [8.51, 8.01, 8.65], [8.79, 5.14, 1.31], [3.79, 4.14, 1.88], [8.01, 4.83, 4.8], [5.76, 9.0, 5.0], [9.21, 1.44, 2.54], [3.25, 9.87, 7.94], [6.04, 3.09, 3.65], [1.81, 3.49, 0.5], [9.12, 7.03, 0.77], [7.72, 7.97, 6.35], [0.37, 1.5, 1.36], [7.84, 1.77, 4.96], [7.58, 6.23, 0.68]], "C": [[6.62, 9.8, 1.19], [3.28, 6.99, 1.11], [5.14, 0.21, 5.17], [0.92, 9.96, 7.24], [9.79, 2.17, 7.28], [7.32, 8.86, 5.16], [0.91, 5.83, 0.43], [1.75, 2.14, 1.22], [8.51, 8.95, 7.38], [4.9, 1.49, 7.46], [7.24, 6.7, 7.02], [8.86, 2.09, 3.93], [4.29, 9.84, 9.1], [9.35, 3.83, 0.53], [6.5, 3.43, 8.19], [2.72, 6.9, 5.96], [0.64, 4.0, 8.76], [1.82, 4.56, 6.09], [3.5, 1.0, 7.13], [1.41, 9.75, 2.54], [7.44, 1.12, 6.29], [9.98, 3.02, 8.49], [9.35, 2.39, 1.07], [7.68, 9.08, 1.78], [4.83, 7.72, 4.74], [2.91, 5.57, 5.67], [7.09, 0.71, 0.41], [4.94, 2.1, 3.16], [4.32, 3.65, 6.22], [9.6, 7.77, 9.73], [1.02, 6.47, 7.96], [4.28, 5.4, 2.67], [3.51, 7.9, 5.38], [7.11, 5.96, 9.47], [3.09, 4.38, 0.46], [3.08, 8.23, 0.32], [10.17, 6.21, 1.56], [4.0, 6.8, 2.3], [5.52, 6.29, 4.91], [6.64, 1.21, 9.47], [7.47, 2.32, 8.8], [7.48, 6.83, 8.41], [0.54, 4.32, 0.01], [2.14, 9.03, 7.11], [9.65, 5.19, 4.37], [0.16, 0.11, 2.11], [4.22, 9.15, 0.04], [2.34, 1.87, 6.89], [2.79, 9.19, 5.64], [4.28, 9.66, 2.69], [2.83, 1.66, 1.96], [3.91, 2.6, 2.35]], "H": [[3.88, 4.16, 9.99], [2.52, 8.02, 9.66], [9.89, 2.76, 6.35], [1.31, 8.72, 2.9], [4.47, 2.86, 5.46], [9.81, 2.45, 4.37], [2.36, 8.85, 0.97], [1.98, 9.31, 4.91], [7.83, 8.78, 4.19], [10.19, 8.68, 10.0], [0.13, 6.65, 7.29]]}}, "density": {"method": "It's an input.", "g_per_cm3": 1.73}, "pressure": {"method": "The static pressure at that density, in r²SCAN+rVV10 by our DFT code.", "known_error": "It was within 1.5 GPa of VASP's in 19 films. It depends on the quench, and isn't a prediction of a deposited film's stress.", "gpa": -4.7}, "thermal_conductivity": {"method": "Calculated by the harmonic theory of Allen and Feldman, in r²SCAN+rVV10 without spin, by our plane-wave PAW DFT code. That relaxed the cell's atoms again at its volume, to 0.003 eV/Å, and found its force constants by perturbation theory, at 500 eV and the k-point (¼, ¼, ¼). They were interpolated to 4×4×4 wavevectors. The long-ranged forces of the Born charges are left out in this cell, where the filled and empty levels at that k-point, which may be a defect's, lie within 0.5 eV, and the levels there are smeared by 0.05 eV. A mode's diffusivity sums its couplings to the others by the heat flux, and we gave that sum's delta function a Gaussian's standard deviation of 2.2 meV, which is four spacings of the lower half of the modes. The modes have Bose–Einstein statistics, and the structure is frozen at every temperature. Anharmonicity, the long free paths of sound waves, any electrons' heat and a film's interfaces are left out.", "known_error": "It failed its check, and can read far too low. For 17 films of silicon nitride, silicon and carbon at room temperature, it gave a median 0.7 of the measured value, and 0.4 to 1.0 for eight in ten. It told them apart no better than one constant does. Hydrogenated silicon came out at a third of the measured value, and a bulk diamond-like carbon at under a tenth. Three carbon films read 0.8 to 1.5 at room temperature, and 0.4 to 0.9 at 100 K.", "cautions": ["Some of these results are doubtful; see the notes after them."], "at_300_k_w_per_m_k": 1.29, "along_x_y_and_z_at_300_k_w_per_m_k": [1.37, 1.5, 0.998], "by_temperature_w_per_m_k": {"100 K": 0.401, "150 K": 0.672, "200 K": 0.918, "250 K": 1.12, "300 K": 1.29, "400 K": 1.52, "500 K": 1.67, "600 K": 1.76}, "notes_on_the_results": {"cautions": ["In this cell, halving or doubling the Gaussian changes the value at 100 K by 14%."]}}, "run_times": ["r²SCAN+rVV10 relaxation, perturbation theory and Allen–Feldman sums in our DFT code (108 atoms): 461 s on 16 vCPUs (AMD EPYC)."]}